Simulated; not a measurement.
{"formula": "CuCrO2", "space_group": "R-3m", "property": "the optical frequencies, with the atoms that move in each", "method": {"name": "lattice dynamics at Γ, starting from the crystal as relaxed in optB86b-vdW", "program": "VASP 6.6.1", "run_in": "optB86b-vdW", "as_run": ["VASP calculated the vibrations at Γ from displacements in optB86b-vdW, for the relaxed crystal, in its magnetic order and averaged over that order's domains."], "in_general": "The harmonic frequencies at the zone centre of the primitive cell are calculated in the ground state's own method and magnetic order, for a metal or an insulator. They leave out the longitudinal shift, anharmonicity and the rest of the zone, so they can't show that a crystal is stable. Against 15 or more crystals' measurements, r²SCAN's and HSE06's highest frequency was typically 2 or 3% off, more if soft. Our DFT code gives the force constants, or VASP the forces on displaced atoms, from which our own scripts take them. The scripts impose the crystal's symmetry and the acoustic sum rule, and find the modes."}, "notes": ["VASP calculated the vibrations at Γ from displacements in optB86b-vdW, for the relaxed crystal, in its magnetic order and averaged over that order's domains."], "values": {"lowest_optical_vibration_at_Γ_in_cm⁻¹": 137, "highest_vibration_at_Γ_without_the_longitudinal_shift_in_cm⁻¹": 670}, "structure": {"cell": {"a": 2.931, "c": 17.351}, "sites": [["Cu", "3a", 0, 0, 0], ["Cr", "3b", 0, 0, 0.5], ["O", "6c", 0, 0, 0.1068]], "relaxed_in": "optB86b-vdW", "starting_structure": "a measured one from the Crystallography Open Database"}, "notes_on_the_results": {"notes": ["Optical vibrations at Γ in cm⁻¹, each with the element that has the largest share of its kinetic energy: 137 (×2, 56% Cu), 368 (52% Cr), 438 (×2, 100% O), 494 (×2, 67% O), 666 (100% O), 670 (78% O). In a polar crystal these are the transverse frequencies.", "Each element's frequency in cm⁻¹, if one of its atoms moved in every primitive cell, all in step, with the other atoms held, as a root mean square over sites and directions: Cu 207, Cr 316 and O 502. That leaves out the forces between an atom and its own copies, the nearest 2.9 Å away, so an atom that moved alone could be far faster. The root mean square of all the frequencies at Γ, with the three acoustic ones as zero, is 402 cm⁻¹."]}, "run_times": {"this_calculation": ["VASP, optB86b-vdW forces in one displaced cell for Γ phonons, 14 runs (16 atoms, 84 k-points, spin-polarised): 6.4 to 8.5 min each on 16 vCPUs, summing to 1.7 h."]}}